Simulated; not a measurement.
{"formula": "SrCaSn2Te4", "space_group": "P2/m", "property": "relaxed structure and formation energy", "method": {"name": "r²SCAN+rVV10", "program": "our DFT code", "known_error": "On compounds with a large volume per atom in our tests, it missed measured formation enthalpies by 0.06 eV per atom and volumes by 1.7% on average. Its competing phases and elements may have used any of our builds. Put on one zero, their energies agreed within 0.13 meV per atom in nine of ten, but about one magnetic run in fifty ended in another state."}, "notes": ["A learned potential took the relaxation's first steps, and DFT finished it. No distortion of lower symmetry was looked for, except any that an order of spins or orbitals brings, so the crystal may be unstable against one.", "The values with spin–orbit coupling rest on a further run, with no atom moved. All the others leave it out. In our tests on six compounds, our DFT code and VASP differed by 0.01 eV per atom on average in the coupling's effect on the formation energy.", "The hull is built from a list of measured and predicted phases of these elements, in the same method. Most of those were relaxed by a learned potential and then loosely by DFT, which in a few left the potential's cell as it was.", "A label such as Sn1 counts that element's sites, in the structure's order.", "The formation energy is relative to fcc Sr (ferromagnetic in r²SCAN+rVV10, unlike the real metal; the moments lower that metal by about 8 meV per Sr atom), fcc Ca, grey Sn and trigonal Te.", "Our list of phases has no other structure of this formula, so none was compared.", "The gap in r²SCAN+rVV10 is typically 20 to 30% too narrow, by our tests.", "With spin–orbit coupling a gap in r²SCAN+rVV10 is usually too narrow, so it needn't be nearer the real one than the gap without."], "values": {"formation_energy_eV_per_atom": -1.072, "energy_above_hull_meV_per_atom": 61, "cohesive_energy_eV_per_atom": 3.71, "band_gap_eV": 1.34, "gap_is_direct": true, "least_direct_gap_eV": 1.34, "density_g_per_cm3": 5.41, "volume_Å3_per_atom": 33.61, "magnetic_order": "none", "formation_energy_with_spin_orbit_eV_per_atom": -1.06, "band_gap_with_spin_orbit_eV": 1.15, "least_direct_gap_with_spin_orbit_eV": 1.15, "dimensions_of_bonding": 3, "is_polar": false, "nearest_neighbours_Å": {"Sn–Te": 3.17, "Ca–Te": 3.21, "Sr–Te": 3.28}, "neighbours": {"Sr": "6 Te at 3.28 Å [SrTe₆ octahedron]", "Ca": "6 Te (2 at 3.21 and 4 at 3.22 Å) [CaTe₆ octahedron]", "Sn1": "6 Te at 3.24 Å [SnTe₆ octahedron]", "Sn2": "6 Te (2 at 3.17 and 4 at 3.18 Å) [SnTe₆ octahedron]", "Te1": "3 Sn (1 at 3.17 and 2 at 3.24 Å), 2 Ca at 3.22 Å and 1 Sr at 3.28 Å", "Te2": "3 Sn (2 at 3.18 and 1 at 3.24 Å), 1 Ca at 3.21 Å and 2 Sr at 3.28 Å"}, "lowest_mixture_of_other_formulas": [{"formula": "SnTe", "space_group": "Fm-3m", "share_of_atoms": 0.5, "formation_energy_eV_per_atom": -0.283, "structure_is_from": "the Materials Project"}, {"formula": "CaTe", "space_group": "Fm-3m", "share_of_atoms": 0.25, "formation_energy_eV_per_atom": -1.927, "structure_is_from": "the Materials Project"}, {"formula": "SrTe", "space_group": "Fm-3m", "share_of_atoms": 0.25, "formation_energy_eV_per_atom": -2.04, "structure_is_from": "the Materials Project"}], "energy_above_that_mixture_meV_per_atom": 61}, "structure": {"cell": {"a": 7.88, "b": 4.547, "c": 7.949, "beta": 109.26}, "sites": [["Sr", "1a", 0, 0, 0], ["Ca", "1e", 0.5, 0.5, 0], ["Sn", "1f", 0, 0.5, 0.5], ["Sn", "1g", 0.5, 0, 0.5], ["Te", "2m", 0.2555, 0, 0.7471], ["Te", "2n", 0.259, 0.5, 0.2567]], "relaxed_in": "r²SCAN+rVV10", "before_relaxation": {"source": "a calculated one from the Alexandria database", "space_group": "P2/m", "cell": {"a": 7.957, "b": 4.591, "c": 8.011, "beta": 109.3}, "sites": [["Sr", "1a", 0, 0, 0], ["Ca", "1e", 0.5, 0.5, 0], ["Sn", "1f", 0, 0.5, 0.5], ["Sn", "1g", 0.5, 0, 0.5], ["Te", "2m", 0.2556, 0, 0.7475], ["Te", "2n", 0.2589, 0.5, 0.2562]]}}, "notes_on_the_results": {"notes": ["Through its 6 Te, Sr shares edges with 2 Sr, 4 Ca and 6 Sn, and corners with 6 Sn. Through its 6 Te, Ca shares edges with 4 Sr, 2 Ca and 6 Sn, and corners with 6 Sn. Through its 6 Te, Sn1 shares edges with 4 Sr, 2 Ca and 6 Sn, and corners with 6 Ca. Through its 6 Te, Sn2 shares edges with 2 Sr, 4 Ca and 6 Sn, and corners with 6 Sr.", "No moments survive from a start with parallel spins.", "The band gap is direct, at the zone-boundary point k = (0, 0, 0.5). Here k is in the reciprocal axes of the conventional cell."]}, "run_times": {"relaxation_and_ground_state": ["The learned potential PET-MAD, first guess at the structure, which DFT may not use (8 atoms): 14 s on 4 vCPUs (Intel Xeon).", "Our DFT code, r²SCAN+rVV10 single point, 2 runs (8 atoms, 32 k-points): 8 s and 14 s (spin-polarised) on 4 vCPUs (AMD EPYC).", "Our DFT code, r²SCAN+rVV10 relaxation (8 atoms, 32 k-points, 5 steps): 16 s on 4 vCPUs (AMD EPYC).", "Our DFT code, r²SCAN+rVV10 relaxation (8 atoms, 128 k-points, 4 steps): 12 s on 16 vCPUs (AMD EPYC).", "Our DFT code, r²SCAN+rVV10 single point with band energies (8 atoms, 32 k-points, bands at 94 k-points): 14 s on 16 vCPUs (AMD EPYC).", "Our DFT code, r²SCAN+rVV10 single point with band energies, 4 runs (8 atoms, 32 k-points): from 11 s to 15 s (both of those: bands at 15 k-points) on 4 vCPUs (AMD EPYC), summing to 51 s.", "Our DFT code, r²SCAN+rVV10+SOC single point with band energies, 2 runs (8 atoms, 32 k-points): 12 s (with a search for the band edges over many further k-points) and 13 s (bands at 12 k-points) on 16 vCPUs (AMD EPYC).", "Together these used 20 vCPU-minutes."]}}